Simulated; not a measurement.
{"formula": "Sc8CoNi2", "space_group": "C2/m", "property": "magnetocrystalline anisotropy and orbital moments", "method": {"name": "r²SCAN with spin–orbit coupling, in the projected form, by second variation, summed by tetrahedra", "program": "dft", "known_error": "On 20 ferromagnetic metals in our tests, given their measured structures and orders, it had the measured easy direction for 16 and the anisotropy constant within a factor of two for 10, but another order can reverse its sign. r²SCAN has no unique form for spins that can tilt. On 60 random magnets with small cells, in the DFT code but with smearing, older PAW data and coarser k-meshes, the spin–orbit part in its multicollinear form, which we trust less, differed from the projected form's by a median of 21%, and had the other sign for 6. In the projected form, second variation came within 10% of self-consistent runs for 56 of the 58 of those that had both."}, "notes": ["The anisotropy is for 0 K, and includes the dipolar energy. We haven't tested the orbital moments against measurements.", "An element's sites are numbered as they come in the structure.", "The remaining notes are on the crystal's structure and ground state.", "r²SCAN puts the magnetic metals Cr, Fe and Co too low in energy beside many of their compounds, so one that has been made can seem unstable, most of all where that element is among its competing phases.", "r²SCAN can give a metal moments that are too large, or that the real one lacks, and can choose the wrong order."], "caution": "Some of these results are doubtful; see the notes after them.", "values": {"anisotropy_constant_MJ_per_m3": 0.0038, "anisotropy_energy_meV_per_magnetic_atom": 0.005, "easy_axis": "b", "hard_axis": "[0.42 0 1]", "direction_is_clear_of_the_k_point_error": true, "orbital_moments_μB": {"spins along b": {"Sc4": -0.001, "Co": 0.044, "Ni": 0.002}, "spins along [−0.35 0 1]": {"Sc4": -0.003, "Co": 0.041, "Ni": 0.0}}}, "structure": {"cell": {"a": 15.629, "b": 4.671, "c": 6.19, "beta": 108.97}, "sites": [["Sc", "4i", 0.0968, 0, 0.4467], ["Sc", "4i", 0.1696, 0, 0.9714], ["Sc", "4i", 0.3036, 0, 0.6923], ["Sc", "4i", 0.4676, 0, 0.2068], ["Co", "2a", 0, 0, 0], ["Ni", "4i", 0.318, 0, 0.304]], "relaxed_in": "r²SCAN", "starting_structure": "a calculated one from the Alexandria database"}, "ground_state": {"method": "r²SCAN", "program": "dft", "energy_above_hull_meV_per_atom": 3, "magnetic_order": "ferrimagnetic", "kind_of_order_is_decided_in_this_method": false}, "notes_on_the_results": {"notes": ["Spin–orbit coupling is added to the collinear state by second variation. In r²SCAN the spin moments within atomic spheres are Sc1 0.05, Sc2 0.08, Sc3 0.04, Sc4 0.08, Co −1.14 μB.", "The easiest direction is b. Spins along [−0.35 0 1] cost 0.0050 meV per magnetic atom more, and along [0.42 0 1], the hardest, 0.0067. The barrier between the first two is K = 0.0038 MJ/m³, to within about 0.0014 from the k-points and how they are summed.", "In meV per magnetic atom, the energy along [−0.35 0 1] less that along b is made of −0.0003 from spin–orbit coupling in second variation with smearing, +0.0038 from removing the smearing and +0.0015 from the dipolar fields between the atoms (without a sample's shape). Half the change in each element's spin–orbit energy is Sc −0.0033, Co +0.0023, Ni +0.0007. That splits what two elements cause together equally between them, and would add up to the first part if second order were exact. The shares leave out what removing the smearing adds, so they are at best a rough guide to which element causes the anisotropy.", "Orbital moments are means over a site's atoms, projected on orthogonalised (Löwdin) atomic orbitals, in second variation, and positive where parallel to the atom's spin.", "The elements' parts nearly cancel, so second variation may be far off a self-consistent result.", "The dipolar part is summed over the spin density of the run without spin–orbit coupling. It leaves out each atom's field on itself, taking an atom to be all the points that lie nearest to it. With touching spheres as the atoms, it would be +0.0024 meV per magnetic atom, in place of +0.0015.", "In its projected form, r²SCAN sees the spin density only along the direction that is being tested, so a tilt of the spins away from that direction has no exchange field.", "The finest k-mesh has 1,800 points. The directions' energies are summed on it by tetrahedra, which have no smearing but converge more slowly with the k-mesh. The density, the spin and orbital moments and the elements' shares have a Gaussian smearing of 0.1 eV. The PAW data and the cutoff, of 561 eV, are the defaults of the DFT code.", "The remaining notes are on the crystal's structure and ground state.", "The magnetic order is undecided, since the lowest states are too close to rank with confidence."]}, "run_times": {"this_property": ["r²SCAN single point (11 atoms, 225 k-points, spin-polarised): 86 s on 8 vCPUs (Intel Xeon).", "NumPy and SciPy, dipolar sum over the spin density: 8 s on 8 vCPUs (Intel Xeon).", "r²SCAN single point with force-theorem magnetic anisotropy, continued from the converged state (11 atoms, 225 k-points, 1,800-point k-mesh for the non-self-consistent bands, spin-polarised): 8.6 min on 8 vCPUs (Intel Xeon).", "Together these used 81 vCPU-minutes."]}}